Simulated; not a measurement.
{"material": "amorphous SiO₂/largely crystalline HfO₂ with an oxide layer of Yb", "family": "dipole layers between amorphous silica and largely crystalline hafnia", "design": {"dopant": "Yb", "codopant": null, "share": 50}, "added_cations_1e14_per_cm2": {"Yb": 7.26}, "method": "Learned potentials made this structure. NEP89 quenched the two films, and PET-MAD relaxed them, and then, with every mass set to 25 u, melted the middle of the stack at 5000 K, held it at 3200 K for 4.5 ps, cooled it to 1400 K in 9 ps and then to 100 K, and relaxed it. r²SCAN in VASP at 420 eV (PAW, Γ point, dipole correction) then relaxed it for up to 12 steps, towards 0.12 eV/Å. Atoms tagged 0 stayed where the potentials put them, and those tagged 2 moved as one body. A threshold shift is the vacuum step of a blank, which is the same stack with a layer of HfO₂, less this stack's. The learned potential is poor for open 4f shells, so it melted Lu in place of Yb, and only the DFT relaxation tells the two apart. There Yb is trivalent, with its 4f electrons held in the core, so their levels are left out of the gap. Our DFT code has no PAW file of Eu, Gd or Yb with 4f in the core, so VASP calculated these cells. The undoped ones are our DFT code's.", "check_against_measurements": "This method missed its check: for six elements, differences between mean shifts were 0.32 V off, where 0.25 was allowed and predicting no change gives 0.44. That supports a large change's direction, and not its size. The other quantities are unchecked. No measured shift was compared for Yb.", "limits": "There is no silicon channel, gate metal or fixed charge, and the layer was put at the interface by hand. The potentials have no explicit long-range electrostatics. PET-MAD's energies favour large dipoles more than r²SCAN's do, so it probably exaggerates differences between layers. The slab's free faces can set its gap. The melt's height is fixed by an assumed volume for each oxide, which the added thickness mostly repeats.", "note": "This is one small glass. Its step scatters from glass to glass by 0.6 to 1.2 V, depending on the layer, so only the mean of many is a prediction. A state's shares are of its weight inside VASP's PAW spheres, and another division would give other shares.", "zero_of_the_shifts": "The blank only adds HfO₂ to HfO₂, which should shift nothing, yet its vacuum step lies 0.26 ± 0.05 V from that of the stack with no layer, for an unknown cause. So the zero of these shifts is unsure by about that much, and those from the blank were mostly more negative than the measured ones.", "threshold_shift_of_all_cells_V": {"mean": -0.272, "standard_error": 0.088, "cells": 127, "mean_from_the_stack_with_no_layer": -0.004}, "r2SCAN": {"vacuum_step_hafnia_less_silica_eV": -0.816, "slab_gap_eV": 3.819, "highest_filled_state_shares": {"Si": 0.0, "O": 0.85, "Hf": 0.02, "Yb": 0.13}, "lowest_empty_state_shares": {"Si": 0.0, "O": 0.17, "Hf": 0.77, "Yb": 0.05}, "threshold_shift_V": -0.8, "largest_force_left_eV_per_angstrom": 0.301, "dopants": {"Yb": {"effective_coordination_number": 4.97, "oxygen_bond_angstrom": 2.188, "share_of_its_oxygens_on_Si": 0.43, "share_of_its_oxygens_on_Hf": 0.7}}, "Si_O_Si_bridges": 42, "oxygens_on_one_Si": 12, "O_O_bonds": 0}, "structure_from_the_learned_potentials": {"cell_angstrom": [10.5, 10.5, 29.0], "elements": "Si O Si O O O O O O Si O O O O Si Si O Si O Si O O O O Si O Si Si O O Si O O Si Si Si O O O Si O Si O O O Si Si Si Si O O O O O O O O O O O Si Si O O Si O O Si O O O O Hf O O O O O O O O O O O Hf Hf Hf O Hf O O O O O Hf Hf O O Hf O Hf O O O Hf O O O O Hf Hf O O Hf O O O O Hf Hf O O Hf Hf O O Hf O O Hf O O O Hf Hf O O O Hf O Hf O Hf O Yb Yb O Yb O O O O O O O Yb O Yb O O Yb O Yb Yb", "tags": "11101010110010101110000110000110000010011010110111100110111000100001110011112122211211121222111221212222121122212221211121121112211112211221222211111111111111111111", "positions_angstrom": [[6.372, 9.96, 10.829], [0.196, 1.094, 10.638], [2.982, 8.254, 11.868], [9.895, 1.526, 6.192], [5.512, 4.767, 14.449], [2.95, 8.216, 5.47], [3.694, 9.558, 12.58], [3.954, 6.67, 8.895], [7.264, 3.323, 10.165], [0.065, 1.145, 12.328], [7.539, 0.433, 5.424], [5.524, 9.154, 5.395], [1.734, 7.791, 12.774], [8.316, 4.594, 7.836], [8.228, 6.635, 13.219], [4.426, 3.384, 8.718], [6.164, 3.032, 12.528], [7.248, 4.523, 9.035], [1.619, 3.124, 10.322], [0.412, 2.685, 6.735], [1.203, 8.597, 7.381], [1.874, 0.763, 8.36], [1.94, 2.366, 6.319], [7.734, 5.914, 9.755], [9.169, 6.486, 10.371], [10.326, 4.081, 6.17], [7.068, 9.426, 5.865], [8.041, 10.284, 8.465], [0.317, 2.795, 8.364], [5.41, 8.905, 10.032], [1.763, 3.523, 13.346], [9.375, 7.399, 7.416], [2.1, 6.208, 6.964], [9.219, 7.242, 5.798], [4.06, 9.236, 6.125], [2.875, 1.327, 7.17], [1.972, 4.542, 14.585], [3.12, 4.274, 8.39], [8.546, 5.795, 5.473], [6.752, 3.935, 13.792], [7.901, 5.018, 13.33], [1.636, 7.568, 6.192], [9.551, 7.024, 14.062], [5.764, 4.244, 8.365], [8.59, 7.147, 11.734], [6.018, 2.626, 10.968], [8.265, 1.59, 6.301], [4.15, 8.279, 9.19], [1.151, 4.658, 10.701], [4.607, 3.105, 10.308], [7.762, 10.011, 10.0], [0.289, 7.352, 5.265], [3.415, 0.221, 6.126], [10.076, 5.143, 10.75], [2.896, 8.545, 10.248], [9.588, 9.929, 8.129], [7.465, 2.738, 14.66], [5.911, 1.019, 10.857], [0.39, 2.669, 12.966], [7.849, 1.303, 7.879], [10.303, 8.498, 8.179], [2.657, 5.803, 8.439], [1.645, 5.815, 9.675], [7.112, 9.356, 7.497], [8.732, 4.411, 6.292], [4.313, 8.902, 7.676], [8.168, 8.371, 5.264], [1.031, 1.846, 9.458], [1.17, 0.094, 12.872], [10.056, 7.706, 9.653], [4.19, 2.051, 7.815], [7.878, 3.098, 5.799], [0.739, 9.841, 17.301], [6.182, 0.292, 17.971], [6.068, 3.712, 19.403], [5.802, 8.215, 17.527], [0.755, 4.278, 23.735], [2.554, 5.753, 18.082], [4.256, 4.279, 23.735], [0.756, 9.528, 23.736], [9.508, 1.869, 21.726], [4.347, 0.579, 20.063], [2.982, 2.469, 13.39], [7.756, 9.526, 23.735], [7.624, 9.381, 17.37], [4.162, 4.406, 18.64], [5.961, 7.175, 19.46], [4.258, 9.527, 23.735], [2.478, 7.123, 19.617], [6.007, 9.844, 21.916], [6.005, 1.871, 21.726], [9.508, 9.844, 21.915], [7.596, 8.345, 19.413], [4.213, 5.74, 20.135], [0.671, 4.677, 18.456], [2.506, 8.377, 23.306], [4.253, 7.087, 23.673], [5.664, 5.675, 17.956], [9.507, 3.127, 23.308], [7.854, 2.456, 18.091], [4.257, 5.712, 22.205], [7.759, 4.278, 23.736], [7.759, 7.086, 23.676], [4.258, 1.837, 23.682], [9.564, 7.691, 19.569], [2.506, 4.596, 21.917], [4.418, 7.301, 14.989], [9.629, 3.66, 19.355], [9.507, 4.591, 21.913], [6.007, 3.127, 23.309], [9.507, 8.376, 23.307], [7.797, 0.793, 20.112], [0.757, 7.085, 23.68], [4.258, 0.465, 22.21], [2.501, 7.123, 21.722], [4.235, 2.403, 18.358], [0.757, 1.836, 23.681], [4.178, 7.161, 12.255], [7.767, 4.522, 18.533], [5.242, 8.546, 13.59], [2.508, 1.874, 21.728], [1.058, 8.391, 19.016], [9.489, 1.641, 19.427], [2.507, 3.129, 23.31], [0.75, 0.817, 20.078], [0.779, 6.005, 20.126], [2.596, 1.543, 19.507], [6.008, 4.595, 21.918], [6.008, 7.12, 21.724], [6.068, 1.712, 19.418], [7.604, 5.881, 20.052], [4.164, 8.265, 19.545], [2.124, 3.454, 19.166], [7.758, 0.462, 22.208], [0.756, 5.714, 22.206], [10.422, 4.221, 16.678], [7.99, 7.698, 16.359], [7.757, 1.836, 23.678], [0.758, 0.464, 22.209], [9.581, 6.206, 18.276], [7.759, 5.711, 22.206], [9.51, 7.12, 21.724], [6.007, 8.377, 23.306], [2.508, 9.848, 21.918], [3.016, 0.512, 14.018], [6.238, 6.508, 16.012], [9.435, 9.421, 18.316], [9.64, 6.336, 16.095], [9.137, 0.658, 12.903], [6.623, 9.573, 12.367], [6.907, 7.34, 13.87], [10.302, 1.27, 17.552], [5.21, 10.274, 14.619], [2.479, 0.128, 18.045], [1.918, 4.73, 12.148], [8.973, 2.526, 16.287], [0.365, 8.145, 16.182], [4.411, 9.754, 18.077], [7.83, 4.901, 16.563], [8.172, 0.204, 15.861], [3.599, 5.711, 13.832], [1.6, 10.24, 15.444], [7.292, 0.638, 14.008], [0.451, 8.834, 14.095]]}, "structure_after_r2SCAN": {"cell_angstrom": [10.5, 10.5, 29.0], "elements": "Si O Si O O O O O O Si O O O O Si Si O Si O Si O O O O Si O Si Si O O Si O O Si Si Si O O O Si O Si O O O Si Si Si Si O O O O O O O O O O O Si Si O O Si O O Si O O O O Hf O O O O O O O O O O O Hf Hf Hf O Hf O O O O O Hf Hf O O Hf O Hf O O O Hf O O O O Hf Hf O O Hf O O O O Hf Hf O O Hf Hf O O Hf O O Hf O O O Hf Hf O O O Hf O Hf O Hf O Yb Yb O Yb O O O O O O O Yb O Yb O O Yb O Yb Yb", "tags": "11101010110010101110000110000110000010011010110111100110111000100001110011112122211211121222111221212222121122212221211121121112211112211221222211111111111111111111", "positions_angstrom": [[6.363, 9.936, 10.788], [0.143, 1.134, 10.6], [2.886, 8.266, 11.791], [9.895, 1.526, 6.192], [5.53, 4.694, 14.358], [2.95, 8.216, 5.47], [3.623, 9.552, 12.526], [3.954, 6.67, 8.895], [7.274, 3.307, 10.143], [-0.021, 1.218, 12.272], [7.539, 0.433, 5.424], [5.524, 9.154, 5.395], [1.556, 7.883, 12.579], [8.316, 4.594, 7.836], [8.176, 6.627, 13.094], [4.426, 3.384, 8.718], [6.204, 2.886, 12.497], [7.244, 4.517, 9.026], [1.611, 3.132, 10.318], [0.412, 2.685, 6.735], [1.203, 8.597, 7.381], [1.874, 0.763, 8.36], [1.94, 2.366, 6.319], [7.702, 5.925, 9.714], [9.141, 6.5, 10.316], [10.326, 4.081, 6.17], [7.068, 9.426, 5.865], [8.041, 10.284, 8.465], [0.317, 2.795, 8.364], [5.419, 8.848, 10.028], [1.68, 3.594, 13.316], [9.375, 7.399, 7.416], [2.1, 6.208, 6.964], [9.219, 7.242, 5.798], [4.06, 9.236, 6.125], [2.875, 1.327, 7.17], [1.868, 4.655, 14.529], [3.12, 4.274, 8.39], [8.546, 5.795, 5.473], [6.784, 3.873, 13.716], [7.86, 4.998, 13.179], [1.636, 7.568, 6.192], [9.526, 6.989, 13.893], [5.764, 4.244, 8.365], [8.508, 7.199, 11.629], [6.03, 2.577, 10.916], [8.265, 1.59, 6.301], [4.151, 8.273, 9.173], [1.112, 4.67, 10.665], [4.613, 3.113, 10.311], [7.773, 9.975, 9.997], [0.289, 7.352, 5.265], [3.415, 0.221, 6.126], [10.035, 5.151, 10.708], [2.874, 8.576, 10.175], [9.588, 9.929, 8.129], [7.496, 2.7, 14.602], [5.873, 0.983, 10.707], [0.309, 2.734, 12.949], [7.849, 1.303, 7.879], [10.303, 8.498, 8.179], [2.657, 5.803, 8.439], [1.622, 5.822, 9.648], [7.112, 9.356, 7.497], [8.732, 4.411, 6.292], [4.313, 8.902, 7.676], [8.168, 8.371, 5.264], [1.03, 1.85, 9.449], [1.073, 0.179, 12.846], [10.064, 7.71, 9.638], [4.19, 2.051, 7.815], [7.878, 3.098, 5.799], [0.866, 9.708, 17.158], [6.355, 0.196, 17.701], [6.246, 3.604, 19.074], [5.988, 8.128, 17.269], [0.906, 4.173, 23.44], [2.693, 5.627, 17.821], [4.408, 4.174, 23.44], [0.908, 9.422, 23.44], [9.66, 1.764, 21.43], [4.51, 0.474, 19.78], [2.911, 2.556, 13.39], [7.908, 9.421, 23.439], [7.8, 9.258, 17.166], [4.317, 4.296, 18.368], [6.09, 7.064, 19.194], [4.409, 9.422, 23.44], [2.638, 7.008, 19.336], [6.159, 9.739, 21.62], [6.156, 1.766, 21.43], [9.659, 9.739, 21.619], [7.74, 8.203, 19.148], [4.353, 5.626, 19.863], [0.832, 4.54, 18.229], [2.657, 8.272, 23.011], [4.405, 6.982, 23.378], [5.732, 5.612, 17.714], [9.659, 3.022, 23.012], [8.07, 2.355, 17.822], [4.408, 5.607, 21.91], [7.91, 4.172, 23.44], [7.91, 6.98, 23.38], [4.41, 1.732, 23.387], [9.701, 7.555, 19.315], [2.658, 4.491, 21.622], [4.433, 7.236, 14.907], [9.811, 3.538, 19.14], [9.659, 4.486, 21.618], [6.158, 3.022, 23.013], [9.659, 8.271, 23.011], [7.939, 0.695, 19.836], [0.908, 6.98, 23.384], [4.41, 0.36, 21.914], [2.652, 7.018, 21.426], [4.392, 2.288, 18.098], [0.909, 1.731, 23.386], [4.054, 7.152, 12.227], [7.984, 4.405, 18.259], [5.164, 8.523, 13.53], [2.66, 1.769, 21.432], [1.19, 8.255, 18.786], [9.638, 1.536, 19.187], [2.658, 3.024, 23.015], [0.906, 0.699, 19.804], [0.948, 5.869, 19.854], [2.76, 1.418, 19.239], [6.16, 4.489, 21.622], [6.159, 7.015, 21.428], [6.214, 1.609, 19.135], [7.754, 5.756, 19.77], [4.294, 8.148, 19.183], [2.276, 3.318, 18.878], [7.91, 0.357, 21.913], [0.908, 5.609, 21.91], [10.478, 4.044, 16.5], [8.169, 7.608, 16.161], [7.908, 1.73, 23.382], [0.91, 0.359, 21.913], [9.747, 6.068, 18.034], [7.91, 5.606, 21.911], [9.662, 7.014, 21.428], [6.158, 8.272, 23.01], [2.659, 9.743, 21.623], [2.965, 0.543, 13.935], [6.37, 6.463, 15.841], [9.576, 9.326, 18.13], [9.796, 6.197, 15.864], [9.017, 0.781, 12.78], [6.547, 9.608, 12.348], [6.848, 7.328, 13.732], [10.46, 1.129, 17.323], [5.127, 10.213, 14.618], [2.63, 0.004, 17.806], [1.875, 4.768, 12.107], [9.185, 2.317, 16.032], [0.475, 8.042, 15.988], [4.578, 9.664, 17.684], [7.922, 4.917, 16.343], [8.314, 0.075, 15.606], [3.626, 5.644, 13.776], [1.618, 10.181, 15.294], [7.22, 0.644, 13.914], [0.353, 8.85, 13.987]]}, "run_times": ["melt and quench of 2 cells with the learned potential PET-MAD, 64 runs (164 atoms): 2,050 to 5,884 s each on 4 vCPUs (AMD EPYC, Intel Xeon).", "r²SCAN relaxation in VASP, 128 runs (164 atoms): 921 to 14,231 s each on 16 vCPUs (AMD EPYC, Intel Xeon).", "HSE06 single point in VASP, 4 runs (164 atoms): 1,206 to 1,840 s each on 16 vCPUs (AMD EPYC)."]}